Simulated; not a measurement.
{"title": "First ligand exchange, on hydroxylated monoclinic ZrO₂(-111), with 2.3 terminal OH, 2.3 bridging OH and 2.3 H₂O per nm²: SiH(NMe₂)₃ binds at O–H and loses NMe₂ as HNMe₂", "sort": "first ligand exchange", "process": "Steps of this sort occur in a precursor's half-cycle of atomic layer deposition. These molecules and this surface are one of many combinations that were calculated for comparison, and need not be a working process.", "equation": "O–H* + SiH(NMe₂)₃ → O–SiH(NMe₂)₂* + HNMe₂", "notation": "A star marks what is bound to the surface. NMe₂ is dimethylamido.", "surface": "hydroxylated monoclinic ZrO₂(-111), with 2.3 terminal OH, 2.3 bridging OH and 2.3 H₂O per nm²", "molecules": ["SiH(NMe₂)₃, tris(dimethylamino)silane (3DMAS)", "HNMe₂, dimethylamine"], "series": [{"series": "on several surfaces: SiH(NMe₂)₃ binds at X–H and loses NMe₂ as HNMe₂", "what_changes": "the surface", "here": "hydroxylated monoclinic ZrO₂(-111), with 2.3 terminal OH, 2.3 bridging OH and 2.3 H₂O per nm²"}, {"series": "on hydroxylated monoclinic ZrO₂(-111), with 2.3 terminal OH, 2.3 bridging OH and 2.3 H₂O per nm²: a precursor of Si binds at O–H and loses NMe₂ as HNMe₂", "what_changes": "the rest of the precursor", "here": "SiH(NMe₂)₃"}], "method": {"slab": "The slab was cut from the bulk crystal, with 3 trilayers, of which the lowest is held. Water was partly split on it, at places that were sought with the learned potential PET-MAD and ranked in r²SCAN+rVV10. Its back has the same ending, which is held too. The cell has r²SCAN+rVV10's own lattice constants. For this record DFT relaxed all but the 54 held atoms of the slab's 144 (Zr₃₆H₂₄O₈₄), in a periodic cell of 11.97 by 12.18 Å at 114° (1.33 nm²) that is 30 Å high.", "dft": "Plane-wave PAW DFT in our DFT code, with a cutoff of 540 eV (around which the plane waves fade out), the Γ point alone, Gaussian smearing of 0.01 eV and a dipole correction. Each gas is one molecule in a box, at the same cutoff. Structures were converged on r²SCAN+rVV10's own forces, to 0.03 eV/Å unless a doubt says otherwise, by our optimiser, in which a learned potential only chooses the next point. Each energy is then a single point with a search for lower electronic states, magnetic ones included. The values in HSE06-D3(BJ), rev-vdW-DF2, RPBE and ωB97M-V are such single points on r²SCAN+rVV10's structures, and not those methods' own minima or saddles. RPBE has no dispersion term, so can put a state that dispersion binds, as it does a large adsorbed molecule, far too high.", "search": "Paths were searched with the potential PET-MAD (PET-MAD-S 1.6, learned from r²SCAN without spin), with D3(BJ) added. From 20 choices of reacting atoms it relaxed 316 poses with the bonds half made, tried to climb from 48 of them to saddles, and drove the bonds from 30 other starts, and found 47 paths, repeats included. The choices were of these sorts: at an OH₂ bonded to one Zr, with that group's own hydrogen; at an OH bonded to one Zr, with that group's own hydrogen; at an OH bonded to two Zr, with that group's own hydrogen; at an OH₂ bonded to one Zr, with the proton of a neighbour, an OH bonded to one Zr; at an OH bonded to two Zr, with the proton of a neighbour, an OH bonded to one Zr; at an OH bonded to one Zr, with the proton of a neighbour, an OH₂ bonded to one Zr; at an OH bonded to one Zr, with the proton of a neighbour, an OH bonded to two Zr. A second learned potential made 187 further searches for saddles and relaxed 200 poses of the adsorbed gas. 9 of the lowest paths were then tried in DFT. The record gives one that runs downhill from the gas if there is one, and otherwise the lowest, preferring those without side reactions. Each saddle has a negative curvature in DFT, and was followed down on both sides. A lower path, or another reaction altogether, may exist. Any barrier between the gas and the path's start wasn't searched for in DFT.", "zero_point_terms": "They are harmonic, from the vibrations of 20 atoms at and around the reacting bonds, with all the others held. Each is for r²SCAN+rVV10's own states, and needn't suit a method whose value is between others. None is given for a value whose free molecule isn't wholly among those atoms.", "warnings": "The optimiser's points go through the program's interface for dynamics, which can warn of a trajectory's energy whenever the search jumps to an unrelated structure. A real change of electronic state at a given structure shows against its single point, and is then listed as a doubt."}, "known_errors": ["This sort of step missed our check against measurements. Against 4 measured apparent activation energies, of silanes with silica's OH and of water with Al–CH₃, with zero-point terms added, r²SCAN+rVV10 was off by 0.27 eV on average (31% of their mean size), and too low in 2. On the same structures the error was 0.26 eV (30%) in HSE06-D3(BJ), 0.28 eV (33%) in rev-vdW-DF2, 0.48 eV (56%) in RPBE. Of 5 differences over 0.3 eV between those cases, r²SCAN+rVV10 had the right sign in 3, and was off by 0.45 eV (55%) on average. One reference was measured in supercritical CO₂, and one is our slope through two measured rates. No barrier of a metal precursor, or on a nitride, was checked. As a rough test of energies, one molecule's ligand exchanges in r²SCAN+rVV10 released this share of a whole cycle's measured heat, which includes the film's condensation: 72% for Al₂O₃.", "In 97 random steps of this kind, searched with one potential, a second search with twice the tries found a path more than 0.1 eV lower, or one with no barrier, in 16, where barriers averaged 0.9 eV. Three slower ones hadn't ended, and neither search can find a mechanism that wasn't among its routes.", "On our structures, mostly of non-metals, VASP's single points repeated 133 of r²SCAN+rVV10's barriers to 0.008 eV on average (1% of their mean size), and 159 reaction energies to 0.012 eV (1%). A finer k-mesh moved such values by under 0.01 eV on average (under 1%), and by 0.17 eV at most.", "Energies are electronic ones, extrapolated to no smearing, with no zero-point, thermal or entropy terms and no spin–orbit coupling. They hold for this slab and coverage, and the slab's size wasn't varied for this case."], "reacting_bonds": {"site_and_mechanism": "at an OH bonded to one Zr, with the proton of a neighbour, an OH₂ bonded to one Zr", "bonds_to_form": ["H139–N148", "Si145–O132"], "bonds_to_break": ["O133–H139"], "pairs_that_the_search_drew_together": ["H143–O133"], "bonds_free_to_break_or_stay": ["Si145–N148", "O132–H143"]}, "outcome": "Three saddles were found on the path. The path's largest rise is from the path's end to the products apart.", "values": [{"quantity": "barrier"}, {"quantity": "saddle's energy from the gas"}, {"quantity": "reverse barrier"}, {"quantity": "largest rise", "definition": "Each method's own largest rise from one state to a later one, between the reactants and the products, among the states that it calculated. In r²SCAN+rVV10 it's from the path's end to the products apart.", "eV": {"r²SCAN+rVV10": 0.53, "HSE06-D3(BJ)": 0.57, "rev-vdW-DF2": 0.49, "RPBE": 1.58, "ωB97M-V": 0.55}, "agreement": "The slab's 4 methods with dispersion span 0.08 eV, or 15% of r²SCAN+rVV10's value.", "zero_point_term_to_add_eV": {"r²SCAN+rVV10": -0.03}}, {"quantity": "adsorption energy", "definition": "The energy of the adsorbed complex less that of the reactants apart. It's negative where the gas binds, before it reacts. Only places near the reacting sites were searched.", "eV": {"r²SCAN+rVV10": -0.91, "HSE06-D3(BJ)": -1.01, "rev-vdW-DF2": -0.71, "RPBE": 0.62, "ωB97M-V": -0.93}, "agreement": "The slab's 4 methods with dispersion agree on the sign, and span 0.30 eV, or 33% of r²SCAN+rVV10's value. RPBE, without dispersion, has the opposite sign to r²SCAN+rVV10."}, {"quantity": "reaction energy", "definition": "The energy of the products apart less that of the reactants apart. It's negative where the step releases energy. The surface after was relaxed from this path's end, and may not be in its lowest form.", "eV": {"r²SCAN+rVV10": -1.12, "HSE06-D3(BJ)": -1.25, "rev-vdW-DF2": -0.94, "RPBE": -0.21, "ωB97M-V": -1.16}, "agreement": "The slab's 4 methods with dispersion agree on the sign, and span 0.31 eV, or 28% of r²SCAN+rVV10's value. RPBE, without dispersion, has the same sign as r²SCAN+rVV10."}, {"quantity": "reaction energy to the lowest product found", "definition": "The same equation's energy, to the lowest product of a separate search over sites and conformers, which a learned potential proposed and DFT relaxed. No path to that product was calculated. This case's series take this value. Its route or site, before it relaxed: at an OH bonded to one Zr, with that group's own hydrogen. In it O132 is bonded to Si145 and Zr104; Si145 is bonded to H146, O132, N166 and N148. It's the lower of the two in r²SCAN+rVV10, but in RPBE the product of the plain reaction energy lies lower.", "eV": {"r²SCAN+rVV10": -1.42, "HSE06-D3(BJ)": -1.49, "rev-vdW-DF2": -1.16, "RPBE": 0.01, "ωB97M-V": -1.5}, "agreement": "The slab's 4 methods with dispersion agree on the sign, and span 0.34 eV, or 24% of r²SCAN+rVV10's value."}, {"quantity": "reaction energy before anything leaves", "definition": "The energy of the path's end less that of the reactants apart.", "eV": {"r²SCAN+rVV10": -1.65, "HSE06-D3(BJ)": -1.82, "rev-vdW-DF2": -1.38, "RPBE": 0.11, "ωB97M-V": -1.72}, "agreement": "The slab's 4 methods with dispersion agree on the sign, and span 0.44 eV, or 27% of r²SCAN+rVV10's value. RPBE, without dispersion, has the opposite sign to r²SCAN+rVV10."}, {"quantity": "desorption energy of what leaves", "definition": "The energy of the products apart less that of the path's end. It includes the surface's relaxation afterwards, and no barrier to it was searched for.", "eV": {"r²SCAN+rVV10": 0.53, "HSE06-D3(BJ)": 0.57, "rev-vdW-DF2": 0.44, "RPBE": -0.32, "ωB97M-V": 0.55}, "agreement": "The slab's 4 methods with dispersion agree on the sign, and span 0.13 eV, or 25% of r²SCAN+rVV10's value. RPBE, without dispersion, has the opposite sign to r²SCAN+rVV10.", "zero_point_term_to_add_eV": {"r²SCAN+rVV10": -0.03}}], "notes": ["Where two minima follow each other on the path, the saddle between them wasn't located. They can differ in conformation or in bonding.", "The first search's path had its top at -0.39 eV from the reactants apart in r²SCAN+rVV10, and a saddle at which none of the step's bonds was clearly changing. So the search was repeated from another seed. This record gives the second path. The first's last energy is -1.12 eV.", "No rate is given, since the barrier or the vibrations that were calculated don't support one."], "states": {"about": "All of these are r²SCAN+rVV10's, unless a key names another method. An atom's number is its place in the cell, and a bonded neighbour is any atom within about 1.3 times the sum of the covalent radii, which at a saddle can be a mere contact. Energies count from the surface before the step, with any arriving gas far away. An imaginary wavenumber is from DFT's curvature along a direction that the optimiser's model gave, so its size is a lower limit. Stiff vibrations are the harmonic ones above 1300 cm⁻¹, of the atoms around the reacting bonds alone. A slab's gap and edges are those of the whole thin slab at its k-points, surface states and underside included, so they aren't the material's own. Where a molecule has no bound empty level, its LUMO is a state of its box. The dipole is the whole cell's, and is positive where its positive end is on top.", "in_order": [{"state": "the surface before the step", "is": "a minimum", "lengths_Å": {"O133–H139": 0.97, "H143–O133": 3.3, "O132–H143": 0.96}, "stiff_vibrations_per_cm": [1667, 2947, 3750, 3824], "bonded_neighbours_Å": {"O132": "H143 0.96, Zr104 2.11", "O133": "H139 0.97, H137 1.01, Zr112 2.32", "H139": "O133 0.97", "H143": "O132 0.96"}, "bader_charges_e": {"O132": -1.26, "O133": -1.24, "H139": 0.6, "H143": 0.57}, "gap_eV": {"r²SCAN+rVV10": 4.49, "HSE06-D3(BJ)": 5.59}, "band_edges_from_the_vacuum_eV": {"r²SCAN+rVV10": {"highest_filled": -6.65, "lowest_empty": -2.16}, "HSE06-D3(BJ)": {"highest_filled": -7.36, "lowest_empty": -1.77}}, "dipole_e_Å": 0.0}, {"state": "the arriving gas", "is": "a molecule of SiC₆H₁₉N₃", "lengths_Å": {"Si145–N148": 1.71}, "bonded_neighbours_Å": {"Si145": "H146 1.49, N148 1.71, N166 1.72, N157 1.72", "N148": "C149 1.45, C147 1.45, Si145 1.71"}, "bader_charges_e": {"Si145": 3.12, "N148": -1.54}, "homo_lumo_gap_eV": {"r²SCAN+rVV10": 4.7, "HSE06-D3(BJ)": 5.07}}, {"state": "the adsorbed complex", "is": "a minimum off the path, the lowest that was found with the gas whole, which may lie at another site", "energy_eV": -0.91, "lengths_Å": {"Si145–N148": 1.7, "H146–Zr117": 2.47, "N166–H137": 2.1}, "bonded_neighbours_Å": {"Zr117": "O93 2.02, O111 2.06, O96 2.14, O120 2.18, O123 2.20, O126 2.21", "H137": "O133 0.98", "Si145": "H146 1.51, N148 1.70, N157 1.71, N166 1.72", "H146": "Si145 1.51", "N148": "C149 1.45, C147 1.45, Si145 1.70", "N166": "C165 1.45, C167 1.46, Si145 1.72"}, "bader_charges_e": {"Zr117": 2.67, "H137": 0.6, "Si145": 3.13, "H146": -0.73, "N148": -1.57, "N166": -1.55, "sum over the atoms from the gas": 0.06}, "gap_eV": {"r²SCAN+rVV10": 3.79, "HSE06-D3(BJ)": 4.83}, "dipole_e_Å": 0.53}, {"state": "the path's start", "is": "a minimum", "energy_eV": -0.53, "lengths_Å": {"H139–N148": 3.71, "Si145–O132": 3.54, "O133–H139": 1.02, "H143–O133": 3.23, "Si145–N148": 1.71, "O132–H143": 0.96}}, {"state": "intermediate 1", "is": "a minimum", "energy_eV": -0.59, "lengths_Å": {"H139–N148": 1.94, "Si145–O132": 3.25, "O133–H139": 0.99, "H143–O133": 3.45, "Si145–N148": 1.74, "O132–H143": 0.96}, "other_bonds_since_the_reactants": "Zr101–O132 formed"}, {"state": "saddle 1", "is": "a saddle", "energy_eV": -0.58, "lengths_Å": {"H139–N148": 1.93, "Si145–O132": 3.31, "O133–H139": 0.99, "H143–O133": 3.49, "Si145–N148": 1.74, "O132–H143": 0.97}, "angles_deg": {"O133–H139–N148": 158, "Si145–N148–H139": 107, "N148–Si145–O132": 91, "H143–O132–Si145": 35}, "imaginary_wavenumber_per_cm": 63, "bonded_neighbours_Å": {"O132": "H143 0.97, Zr104 2.12, Zr116 2.72", "O133": "H137 0.98, H139 0.99, Zr112 2.35", "H139": "O133 0.99", "H143": "O132 0.97", "Si145": "H146 1.49, N166 1.70, N157 1.72, N148 1.74", "N148": "C149 1.46, C147 1.46, Si145 1.74"}, "bader_charges_e": {"O132": -1.29, "O133": -1.25, "H139": 0.61, "H143": 0.56, "Si145": 3.11, "N148": -1.5}, "gap_eV": {"r²SCAN+rVV10": 3.77, "HSE06-D3(BJ)": 4.83}, "dipole_e_Å": 0.68, "other_bonds_since_the_reactants": "Zr116–O132 formed"}, {"state": "intermediate 2", "is": "a minimum", "energy_eV": -0.59, "lengths_Å": {"H139–N148": 1.9, "Si145–O132": 3.38, "O133–H139": 0.99, "H143–O133": 3.55, "Si145–N148": 1.74, "O132–H143": 0.97}, "other_bonds_since_the_reactants": "Zr116–O132 formed"}, {"state": "intermediate 3", "is": "a minimum", "energy_eV": -0.73, "lengths_Å": {"H139–N148": 1.8, "Si145–O132": 3.3, "O133–H139": 1.0, "H143–O133": 3.12, "Si145–N148": 1.76, "O132–H143": 0.96}, "other_bonds_since_the_reactants": "Zr116–O132 formed"}, {"state": "saddle 2", "is": "a saddle", "energy_eV": -0.48, "lengths_Å": {"H139–N148": 1.57, "Si145–O132": 2.32, "O133–H139": 1.05, "H143–O133": 2.45, "Si145–N148": 1.81, "O132–H143": 0.96}, "angles_deg": {"O133–H139–N148": 167, "Si145–N148–H139": 120, "N148–Si145–O132": 83, "H143–O132–Si145": 110}, "imaginary_wavenumber_per_cm": 81, "bonded_neighbours_Å": {"O132": "H143 0.96, Zr104 2.15", "O133": "H137 0.97, H139 1.05, Zr112 2.27", "H139": "O133 1.05", "H143": "O132 0.96", "Si145": "H146 1.50, N157 1.73, N166 1.74, N148 1.81", "N148": "C149 1.47, C147 1.47, Si145 1.81"}, "bader_charges_e": {"O132": -1.27, "O133": -1.26, "H139": 0.61, "H143": 0.55, "Si145": 3.11, "N148": -1.44}, "gap_eV": {"r²SCAN+rVV10": 3.01, "HSE06-D3(BJ)": 4.06}, "dipole_e_Å": 0.34}, {"state": "intermediate 4", "is": "a minimum", "energy_eV": -0.77, "lengths_Å": {"H139–N148": 1.05, "Si145–O132": 1.86, "O133–H139": 1.62, "H143–O133": 1.76, "Si145–N148": 1.96, "O132–H143": 0.99}}, {"state": "saddle 3", "is": "a saddle", "energy_eV": -0.56, "lengths_Å": {"H139–N148": 1.02, "Si145–O132": 1.72, "O133–H139": 1.85, "H143–O133": 1.51, "Si145–N148": 2.43, "O132–H143": 1.03}, "angles_deg": {"O133–H139–N148": 157, "Si145–N148–H139": 100, "N148–Si145–O132": 77, "H143–O132–Si145": 127}, "imaginary_wavenumber_per_cm": 101, "bonded_neighbours_Å": {"O132": "H143 1.03, Si145 1.72, Zr104 2.25", "O133": "H137 0.97, Zr112 2.15", "H139": "N148 1.02", "H143": "O132 1.03", "Si145": "H146 1.51, O132 1.72, N157 1.72, N166 1.74", "N148": "H139 1.02, C147 1.47, C149 1.47"}, "bader_charges_e": {"O132": -1.49, "O133": -1.26, "H139": 0.43, "H143": 0.65, "Si145": 3.1, "N148": -1.11}, "gap_eV": {"r²SCAN+rVV10": 3.28, "HSE06-D3(BJ)": 4.31}, "dipole_e_Å": 0.43}, {"state": "the path's end", "is": "a minimum", "energy_eV": -1.65, "lengths_Å": {"H139–N148": 1.01, "Si145–O132": 1.63, "O133–H139": 2.3, "H143–O133": 1.01, "Si145–N148": 4.96, "O132–H143": 1.59}, "bonded_neighbours_Å": {"O132": "Si145 1.63, Zr104 2.11", "O133": "H137 0.97, H143 1.01, Zr112 2.31", "H139": "N148 1.01", "H143": "O133 1.01", "Si145": "H146 1.49, O132 1.63, N166 1.71, N157 1.72", "N148": "H139 1.01, C147 1.45, C149 1.45"}, "bader_charges_e": {"O132": -1.54, "O133": -1.25, "H139": 0.38, "H143": 0.65, "Si145": 3.15, "N148": -1.05}, "gap_eV": {"r²SCAN+rVV10": 2.92, "HSE06-D3(BJ)": 3.96}, "dipole_e_Å": 0.12}, {"state": "the surface after the step", "is": "a minimum", "lengths_Å": {"Si145–O132": 1.62, "H143–O133": 1.01, "O132–H143": 1.61}, "stiff_vibrations_per_cm": [1647, 2142, 2929, 3697], "bonded_neighbours_Å": {"O132": "Si145 1.62, Zr104 2.11", "O133": "H137 0.97, H143 1.01, Zr112 2.31", "H143": "O133 1.01", "Si145": "H146 1.50, O132 1.62, N166 1.72, N157 1.72"}, "bader_charges_e": {"O132": -1.54, "O133": -1.25, "H143": 0.65, "Si145": 3.15}, "gap_eV": {"r²SCAN+rVV10": 3.3, "HSE06-D3(BJ)": 4.36}, "band_edges_from_the_vacuum_eV": {"r²SCAN+rVV10": {"highest_filled": -5.17, "lowest_empty": -1.87}, "HSE06-D3(BJ)": {"highest_filled": -5.85, "lowest_empty": -1.48}}, "dipole_e_Å": 0.22}, {"state": "the leaving gas", "is": "a molecule of C₂H₇N", "lengths_Å": {"H139–N148": 1.01}, "bonded_neighbours_Å": {"H139": "N148 1.01", "N148": "H139 1.01, C147 1.45, C149 1.45"}, "bader_charges_e": {"H139": 0.34, "N148": -1.03}, "homo_lumo_gap_eV": {"r²SCAN+rVV10": 5.15, "HSE06-D3(BJ)": 5.61}}]}, "structures": {"about": "Positions in Å of the reacting groups and the atoms that hold them, with the vacuum along +z. The slab is periodic in its plane, so two bonded atoms may be printed a cell apart. The minima and saddles are r²SCAN+rVV10's.", "the path's start": "Zr104 7.66 2.02 14.86; Zr112 4.52 3.31 15.03; Zr116 10.69 3.57 15.17; O132 7.25 1.69 16.90; O133 5.09 3.04 17.27; H137 4.44 2.41 17.61; H139 5.98 2.54 17.26; H143 8.01 1.66 17.50; Si145 9.13 0.69 19.73; H146 8.55 -0.05 18.58; C147 6.46 1.15 20.23; N148 7.83 1.61 20.35; C149 7.97 2.73 21.26; H150 6.08 0.76 21.19; H151 6.40 0.35 19.49; H152 5.80 1.97 19.92; H153 9.02 3.03 21.34; H154 7.62 2.47 22.27; H155 7.39 3.59 20.92; C156 10.09 3.17 18.84; N157 10.36 1.84 19.33; C158 11.78 1.64 19.62; H159 9.02 3.30 18.63; H160 10.66 3.37 17.92; H161 10.38 3.95 19.56; H162 12.39 1.86 18.73; H163 11.95 0.60 19.91; H164 12.12 2.29 20.43; C165 10.32 -0.25 22.04; N166 9.81 -0.54 20.71; C167 10.12 -1.86 20.23; H168 10.05 0.76 22.34; H169 11.41 -0.33 22.08; H170 9.90 -0.95 22.78; H171 9.74 -2.63 20.92; H172 9.68 -2.02 19.25; H173 11.21 -2.02 20.14", "saddle 1": "Zr104 7.72 2.10 14.83; Zr112 4.55 3.35 15.04; Zr116 10.63 3.61 15.22; O132 8.22 3.36 16.45; O133 5.22 3.79 17.24; H137 5.78 4.58 17.12; H139 5.74 3.16 17.80; H143 8.61 2.95 17.24; Si145 7.70 1.26 18.95; H146 7.63 0.77 17.54; C147 4.98 1.10 18.80; N148 6.11 1.93 19.23; C149 5.81 2.54 20.52; H150 4.79 0.27 19.49; H151 5.18 0.69 17.81; H152 4.08 1.71 18.73; H153 6.67 3.08 20.91; H154 5.51 1.79 21.27; H155 4.98 3.26 20.42; C156 8.52 3.96 19.38; N157 8.81 2.53 19.26; C158 10.21 2.24 19.51; H159 7.50 4.18 19.09; H160 9.18 4.54 18.72; H161 8.68 4.31 20.40; H162 10.86 2.75 18.79; H163 10.39 1.17 19.43; H164 10.51 2.56 20.52; C165 8.44 -0.08 21.24; N166 8.16 -0.13 19.82; C167 8.38 -1.44 19.23; H168 8.30 0.93 21.62; H169 9.48 -0.38 21.44; H170 7.79 -0.75 21.81; H171 7.69 -2.19 19.65; H172 8.24 -1.41 18.15; H173 9.41 -1.78 19.41", "saddle 2": "Zr104 7.72 2.08 14.84; Zr112 4.54 3.33 15.05; Zr116 10.65 3.59 15.24; O132 8.16 3.09 16.68; O133 5.11 3.66 17.23; H137 5.34 4.60 17.26; H139 5.81 3.12 17.79; H143 7.53 3.79 16.87; Si145 8.20 1.58 18.44; H146 7.96 0.77 17.20; C147 5.61 1.46 19.30; N148 6.66 2.40 18.90; C149 6.74 3.51 19.86; H150 5.77 1.05 20.30; H151 5.57 0.62 18.60; H152 4.64 1.96 19.28; H153 7.46 4.25 19.53; H154 7.03 3.17 20.86; H155 5.76 3.99 19.94; C156 9.95 3.85 18.69; N157 9.62 2.46 18.90; C158 10.74 1.80 19.58; H159 9.16 4.41 18.21; H160 10.86 3.96 18.07; H161 10.19 4.34 19.65; H162 11.67 1.99 19.03; H163 10.58 0.73 19.64; H164 10.87 2.20 20.60; C165 8.33 0.32 20.93; N166 8.27 0.19 19.49; C167 8.26 -1.18 19.06; H168 8.37 1.36 21.23; H169 9.23 -0.17 21.34; H170 7.47 -0.15 21.42; H171 7.37 -1.72 19.42; H172 8.30 -1.26 17.98; H173 9.15 -1.72 19.45", "saddle 3": "Zr104 7.68 2.05 14.83; Zr112 4.52 3.31 15.11; Zr116 10.70 3.59 15.18; O132 7.35 2.21 17.05; O133 5.15 3.47 17.17; H137 5.38 4.41 17.22; H139 5.89 2.89 18.75; H143 6.48 2.74 17.15; Si145 8.09 1.23 18.26; H146 8.37 0.20 17.20; C147 5.13 1.23 19.51; N148 6.21 2.22 19.45; C149 6.34 2.97 20.71; H150 5.39 0.42 20.18; H151 4.97 0.83 18.51; H152 4.18 1.69 19.84; H153 7.23 3.59 20.67; H154 6.41 2.29 21.55; H155 5.47 3.62 20.87; C156 9.54 3.62 18.41; N157 9.36 2.25 18.81; C158 10.47 1.77 19.61; H159 8.72 3.99 17.80; H160 10.49 3.75 17.84; H161 9.65 4.29 19.27; H162 11.42 1.96 19.09; H163 10.38 0.71 19.79; H164 10.53 2.29 20.57; C165 8.00 0.19 20.88; N166 7.96 -0.03 19.45; C167 7.96 -1.44 19.13; H168 8.19 1.24 21.10; H169 8.82 -0.39 21.33; H170 7.08 -0.11 21.39; H171 7.03 -1.93 19.46; H172 8.08 -1.60 18.06; H173 8.79 -1.95 19.63", "the path's end": "Zr104 7.69 2.06 14.88; Zr112 4.52 3.32 15.01; Zr116 10.71 3.58 15.19; O132 7.55 2.38 16.96; O133 5.23 3.51 17.21; H137 5.44 4.45 17.25; H139 3.64 2.07 18.07; H143 6.12 3.04 17.23; Si145 8.10 1.44 18.18; H146 8.29 0.05 17.68; C147 2.42 0.52 18.51; N148 3.20 1.68 18.89; C149 2.38 2.71 19.52; H150 1.99 0.05 19.41; H151 3.08 -0.22 18.05; H152 1.60 0.74 17.81; H153 2.99 3.59 19.70; H154 2.01 2.35 20.48; H155 1.51 3.01 18.91; C156 9.98 3.50 18.42; N157 9.57 2.15 18.74; C158 10.22 1.61 19.91; H159 9.36 3.90 17.61; H160 11.04 3.54 18.15; H161 9.84 4.18 19.27; H162 11.31 1.60 19.79; H163 9.89 0.59 20.10; H164 10.00 2.20 20.82; C165 6.62 2.34 20.31; N166 7.00 1.22 19.46; C167 6.27 0.00 19.75; H168 7.20 3.23 20.05; H169 6.80 2.11 21.37; H170 5.55 2.57 20.19; H171 5.19 0.14 19.61; H172 6.62 -0.81 19.11; H173 6.44 -0.30 20.79"}, "run_times": ["search for the step's paths with the learned potential PET-MAD and D3(BJ), 2 runs (173 atoms): 8,651 to 10,555 s each on 16 vCPUs (AMD EPYC).", "first guesses at the step's saddles with the learned potential PET-MAD and D3(BJ), 2 runs (173 atoms): 709 to 755 s each on 16 vCPUs (AMD EPYC).", "searches for saddles and their ends with a learned potential, and not DFT, 6 runs (173 atoms): 28 to 398 s each on one shared H100.", "turning groups about their bonds, with no energies, 2 runs: 4 to 5 s each on 4 vCPUs (AMD EPYC).", "relaxations with a learned potential, and not DFT, 3 runs (163 to 173 atoms): 28 to 45 s each on one shared H100.", "checks of the proposed structures with the learned potential PET-MAD and D3(BJ), 3 runs (173 atoms): 91 to 712 s each on 8 vCPUs (AMD EPYC, Intel Xeon).", "r²SCAN+rVV10 relaxation in our DFT code, with the learned potential PET-MAD choosing the steps, 16 runs (144 to 173 atoms): 65 to 441 s each on 16 vCPUs (AMD EPYC, Intel Xeon).", "r²SCAN+rVV10 single point in our DFT code, with a search for lower electronic states, 34 runs (144 to 173 atoms): 97 to 706 s each on 16 vCPUs (AMD EPYC, AMD EPYC 9755, Intel Xeon, Intel Xeon 6975P-C, Intel Xeon Platinum 8375C).", "r²SCAN+rVV10 relaxation of a molecule in our DFT code, with the learned potential PET-MAD choosing the steps, 4 runs (10 to 29 atoms): 21 to 48 s each on 8 vCPUs (AMD EPYC, Intel Xeon).", "r²SCAN+rVV10 single point of a molecule in our DFT code, with a search for lower electronic states, 4 runs (10 to 29 atoms): 19 to 55 s each on 8 vCPUs (AMD EPYC, AMD EPYC 9755, Intel Xeon).", "r²SCAN+rVV10 search for saddles and their ends in our DFT code, with the learned potential PET-MAD choosing the steps, 4 runs (173 atoms): 1,636 to 7,505 s each on 16 vCPUs (AMD EPYC, Intel Xeon).", "search for the lowest product with the learned potential PET-MAD and D3(BJ) (173 atoms): 1,009 s on 16 vCPUs (Intel Xeon).", "rev-vdW-DF2 single point in our DFT code, with a search for lower electronic states, 2 runs (144 to 163 atoms): 120 to 304 s each on 16 vCPUs (Intel Xeon).", "RPBE single point in our DFT code, with a search for lower electronic states, 2 runs (144 to 163 atoms): 57 to 139 s each on 16 vCPUs (Intel Xeon).", "HSE06-D3(BJ) single point in our DFT code, with a search for lower electronic states, 2 runs (144 to 163 atoms): 19 to 20 s each on one H100.", "ωB97M-V single point in our DFT code, with a search for lower electronic states, 2 runs (144 to 163 atoms): 47 to 51 s each on one H100.", "rev-vdW-DF2 single point of a molecule in our DFT code, with a search for lower electronic states, 2 runs (10 to 29 atoms): 15 to 37 s each on 8 vCPUs (AMD EPYC).", "RPBE single point of a molecule in our DFT code, with a search for lower electronic states, 2 runs (10 to 29 atoms): 8 to 26 s each on 8 vCPUs (AMD EPYC).", "HSE06-D3(BJ) single point of a molecule in our DFT code, with a search for lower electronic states (29 atoms): 10 s on one H200.", "ωB97M-V single point of a molecule in our DFT code, with a search for lower electronic states (29 atoms): 14 s on one H200.", "HSE06-D3(BJ) single point of a molecule in our DFT code, with a search for lower electronic states (10 atoms): 19 s on 8 vCPUs (AMD EPYC).", "ωB97M-V single point of a molecule in our DFT code, with a search for lower electronic states (10 atoms): 45 s on 8 vCPUs (AMD EPYC).", "rev-vdW-DF2 single points on 6 structures in our DFT code, with a search for lower electronic states, 2 runs (173 atoms): 513 to 874 s each on 16 vCPUs (Intel Xeon, Intel Xeon 6975P-C).", "RPBE single points on 6 structures in our DFT code, with a search for lower electronic states, 2 runs (173 atoms): 336 to 1,206 s each on 16 vCPUs (AMD EPYC, Intel Xeon).", "HSE06-D3(BJ) single points on 6 structures in our DFT code, with a search for lower electronic states, 2 runs (173 atoms): 120 to 127 s each on one H100.", "ωB97M-V single points on 6 structures in our DFT code, with a search for lower electronic states, 2 runs (173 atoms): 268 to 296 s each on one H100.", "r²SCAN+rVV10 force constants by finite differences in our DFT code, 13 runs (144 to 173 atoms): 425 to 5,659 s each on 16 vCPUs (AMD EPYC, Intel Xeon, Intel Xeon 6975P-C).", "r²SCAN+rVV10 force constants by finite differences in our DFT code, 2 runs (10 to 29 atoms): 179 to 836 s each on 8 vCPUs (AMD EPYC)."]}